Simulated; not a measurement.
{"formula": "Sr2ZnMoO6", "space_group": "I4/m", "property": "spin–orbit splittings at the band edges", "method": {"name": "r²SCAN with spin–orbit coupling", "program": "dft", "known_error": "In our tests on 11 semiconductors with no atom heavier than tellurium, r²SCAN's split-off energies were typically 5% under the measured ones (in Carrier and Wei, arXiv:cond-mat/0403409), while its gaps are usually too narrow, and its spin splittings have had only one test against measurement (Sakano et al., arXiv:1205.3005)."}, "notes": ["The bands, and so the gap, were made self-consistent with spin–orbit coupling, with no atom moved.", "The crystal has an inversion, which with time reversal keeps every level twofold, so no band's spins are split.", "Coordinates of k are in the reciprocal axes of the conventional cell.", "The remaining notes are on the crystal's structure and ground state.", "The gap in r²SCAN is typically 20 to 30% too narrow, by our tests."], "structure": {"cell": {"a": 5.562, "c": 8.019}, "sites": [["Sr", "4d", 0, 0.5, 0.25], ["Zn", "2a", 0, 0, 0], ["Mo", "2b", 0, 0, 0.5], ["O", "4e", 0, 0, 0.2607], ["O", "8h", 0.2188, 0.3021, 0]], "relaxed_in": "r²SCAN", "starting_structure": "a measured one from the Crystallography Open Database"}, "values": {"r²SCAN_gap_without_the_coupling_eV": 2.51, "r²SCAN_gap_with_the_coupling_eV": 2.5, "valence_top_at": "zone-boundary point k = (0.5, 0, 0.5)", "conduction_bottom_at": "zone-boundary point k = (0.5, 0.5, 0)", "valence_spin_splitting_meV": 0, "valence_spin_splitting_coefficient_α_eV_Å": 0, "conduction_spin_splitting_meV": 0, "conduction_spin_splitting_coefficient_α_eV_Å": 0}, "measured": ["Measured: band gap 2.7 eV (powder, diffuse reflectance)."], "ground_state": {"method": "r²SCAN", "program": "dft", "energy_above_hull_meV_per_atom": 3, "magnetic_order": "none"}, "notes_on_the_results": {"notes": ["Without the coupling, neither edge is a threefold level that lies clear of the other bands, so no split-off energy is given."]}, "run_times": {"this_property": ["r²SCAN+SOC single point with band energies (10 atoms, 4×4×4 k-mesh, with a search for the band edges): 31 s on 16 vCPUs (AMD EPYC)."]}}